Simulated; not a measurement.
{"reaction": "YBr3 + NH3 → YBr2(NH2) + HBr", "what": "Exchange of Br in yttrium tribromide with NH3, in the gas", "ligands": {"NH2": "amido"}, "about": "Each species is calculated as one uncharged molecule in vacuum, in its lowest form found, whatever its form in a real solid, liquid or vapour. Molecules are chosen to fill series, and some have never been made.", "series": ["Exchange of Br in MBr3 with NH3, in the gas", "Exchange of X in YX3 with NH3, in the gas"], "method": {"program": "The DFT code, in Gaussian basis sets, with all electrons and scalar relativity (X2C).", "structures": "Shapes, conformers and spins were searched with the learned potential OrbMol-v2. The lowest few of each spin were then relaxed in PBE0-D3(BJ), which also gave the harmonic vibrations. That used x2c-TZVPPall on C and H, and the energies' basis on other atoms.", "energies": "Single points on those structures, each with a search for lower electronic states, in x2c-TZVPPall (quadruple zeta from K on) with added diffuse functions, and with no counterpoise correction. Open shells are unrestricted, and so is a singlet where that lowers it. Each species has the spin that is lowest in ωB97M-V, which is the main method. ωB97M(2) is a double hybrid.", "CCSD(T)": "On restricted Hartree–Fock orbitals, in x2c-TZVPPall, plus MP2's change on going to x2c-QZVPPall with added diffuse functions. Hf to Hg instead have cc-pwCVTZ-PP and cc-pwCVQZ-PP, with core potentials. The valence is correlated, with any shells just under it, and the rest is frozen. It isn't extrapolated to a complete basis.", "thermal_terms": "An ideal gas at 1 bar, of rigid rotors with PBE0-D3(BJ)'s unscaled harmonic vibrations. The entropy of modes under about 100 cm⁻¹ is damped by Grimme's formula. Only one conformer counts, so entropies and free energies of floppy molecules are rough. All the methods share these terms, and the spin–orbit shift.", "charges_and_bond_orders": "Intrinsic charges and spin populations come from the DFT code's own form of intrinsic atomic orbitals, and bond orders are Wiberg–Mayer indices in similar orbitals.", "spin_orbit_coupling": "Its shift is that of self-consistent two-component PBE0, in a triple-zeta basis with spin–orbit core potentials on heavy atoms. A light degenerate radical has its first-order lowering instead, and a free F, Cl or Br atom has its hydride's shift plus that lowering (an atom's from the DFT code's built-in PBE atom)."}, "check_against_measurements": "This reaction counts as unchecked, as the check had too few cases like it. On 30 measured exchange enthalpies (nearly all the mean, per ligand, of replacing all of a centre's halides, methyls or hydrides with HF or water), ωB97M-V is off by a mean of 5 kJ/mol (11%), and passes the marks that were set beforehand.", "check_of_the_search": "Of 139 random reactions that were searched again, with 2.5 times the effort and other random starts, 0 of 263 species and 2 of 32 saddles came out over 4 kJ/mol lower. The largest fall in a barrier was 41 kJ/mol (13%). The reaction enthalpies moved by a mean of 0.1 kJ/mol (0.04%). That leaves out 1 whose repeat hadn't ended.", "products_less_reactants": {"enthalpy_at_298_K_kJ_per_mol": {"ωB97M-V": 108.4, "PBE0-D3(BJ)": 112.0, "r²SCAN-D4": 111.2, "ωB97M(2)": 113.2, "CCSD(T)": 110.5}, "agreement": "The 5 values agree on its sign. They span 5 kJ/mol, or 4% of ωB97M-V's.", "its_parts_kJ_per_mol": {"ωB97M-V electronic energy": 121.2, "spin–orbit shift": 0.1, "PBE0-D3(BJ) zero-point energy": -12.8, "heating to 298 K": 0.0}, "PBE0-D3(BJ)_entropy_at_298_K_J_per_mol_K": 10, "ωB97M-V_Gibbs_energy_at_1_bar_kJ_per_mol": {"298 K": 105, "500 K": 102, "700 K": 98}, "D3(BJ)_dispersion's_part_of_PBE0's_value_kJ_per_mol": 0.8}, "barrier": {"path": "One step, in the reactant's spin, in which one molecule of the co-reactant binds to the centre, and passes a hydrogen to the leaving ligand's donor atom. No other mechanism was searched, and one may be faster. Any complex of the two reactants isn't calculated here. Where a Lewis acid meets a base such as NH3 or H2O, the barrier from their complex can be higher by 100 kJ/mol or more.", "no_result": "The learned potential OrbMol-v2 found a saddle point, but neither PBE0-D3(BJ) nor ωB97M-V gave one from it that joins these reactants and products. That doesn't show that there is none."}, "species": [{"species": "YBr3", "name": "yttrium tribromide", "formula": "Br3Y", "spin": "singlet", "starts_relaxed": {"by the learned potential": 16, "by DFT, until clearly higher": 3}, "in_PBE0-D3(BJ)": {"bonds_to_the_centre": [{"ligand": "Br", "count": 3, "distances_Å": {"Y–Br": 2.58}, "bond_order": 0.99, "relaxed_force_constant_N_per_m": 168, "ligand's_intrinsic_charge_e": -0.4}], "angles_degrees": {"Br–Y–Br": [120]}, "centre's_charge_e": {"intrinsic": 1.2, "Bader": 2.08}, "dipole_moment_D": 0.0, "highest_filled_level_eV": -8.47, "orbital_gap_eV": 5.58, "zero_point_energy_kJ_per_mol": 5.5, "entropy_at_298_K_J_per_mol_K": 369, "strongest_harmonic_infrared_bands_[cm⁻¹,km/mol]": [[291, 177]], "atoms_Å": "Y 0.000 0.000 0.000; Br 1.235 -1.512 -1.686; Br 0.045 2.562 -0.297; Br -1.278 -1.050 1.980"}}, {"species": "NH3", "name": "ammonia", "formula": "H3N", "smiles": "N", "spin": "singlet"}, {"species": "YBr2(NH2)", "name": "amidodibromoyttrium", "formula": "H2Br2NY", "spin": "singlet", "starts_relaxed": {"by the learned potential": 24, "by DFT, until clearly higher": 3}, "in_PBE0-D3(BJ)": {"bonds_to_the_centre": [{"ligand": "Br", "count": 2, "distances_Å": {"Y–Br": 2.614}, "bond_order": 0.92, "relaxed_force_constant_N_per_m": 152, "ligand's_intrinsic_charge_e": -0.45}, {"ligand": "NH2", "count": 1, "distances_Å": {"Y–N": 2.091}, "bond_order": 1.09, "relaxed_force_constant_N_per_m": 273, "ligand's_intrinsic_charge_e": -0.36}], "angles_degrees": {"Br–Y–Br": [128], "Br–Y–N": [116]}, "centre's_charge_e": {"intrinsic": 1.27, "Bader": 2.1}, "dipole_moment_D": 2.75, "highest_filled_level_eV": -7.8, "orbital_gap_eV": 5.53, "zero_point_energy_kJ_per_mol": 67.4, "entropy_at_298_K_J_per_mol_K": 373, "strongest_harmonic_infrared_bands_[cm⁻¹,km/mol]": [[277, 66], [416, 50], [544, 158], [596, 138], [1540, 47]], "atoms_Å": "Y 0.000 0.000 0.000; Br -0.722 1.327 -2.133; Br 2.311 -1.117 0.491; N -1.448 -0.191 1.497; H -2.391 0.176 1.475; H -1.339 -0.670 2.383"}}, {"species": "HBr", "name": "hydrogen bromide", "formula": "HBr", "smiles": "Br", "spin": "singlet"}], "run_times": ["search over shapes, conformers and spins, with the learned potential OrbMol-v2, 4 runs (2 to 6 atoms): 10 to 27 s each on 4 vCPUs (AMD EPYC).", "PBE0-D3(BJ) relaxations and vibrations, in the DFT code, 4 runs (2 to 6 atoms): 6 to 620 s each on 4 vCPUs (AMD EPYC).", "single points in four functionals, with PBE0's charges and bond orders, in the DFT code, 4 runs (2 to 6 atoms): 10 to 166 s each on 4 vCPUs (AMD EPYC).", "PBE0 single points without and with spin–orbit coupling, in the DFT code, 4 runs (2 to 6 atoms): 3 to 17 s each on 4 vCPUs (AMD EPYC).", "CCSD(T) in a triple-zeta basis, and MP2 in a quadruple-zeta one, in the DFT code, 2 runs (4 to 6 atoms): 27 to 53 s each on 16 vCPUs (AMD EPYC, Intel Xeon).", "CCSD(T) in a triple-zeta basis, and MP2 in a quadruple-zeta one, in the DFT code, 2 runs (2 to 4 atoms): 3 s each on 4 vCPUs (AMD EPYC).", "search for the saddle point, with the learned potential OrbMol-v2 (8 atoms): 94 s on 4 vCPUs (AMD EPYC).", "PBE0-D3(BJ) saddle search and vibrations, in the DFT code (8 atoms): 270 s on 8 vCPUs (AMD EPYC).", "ωB97M-V saddle search, relaxations and vibrations, in the DFT code (8 atoms): 1,943 s on 8 vCPUs (AMD EPYC)."]}